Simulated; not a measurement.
{"series": "on α-cristobalite SiO₂(101) with 4.9 single silanols per nm²: Hf(NEtMe)₄ loses one NEtMe after another, the first as it arrives from the gas", "what_changes": "the number of ligands already lost", "about": "These values are gathered from the members' own records, and the series may have further members that aren't given here. A pair of members is compared in the methods that have both. The methods disagree on it if two put it in opposite orders, each by more than any stated margin, and it's otherwise too close to tell if one is within that margin. Signs are counted likewise. A percentage is null where the mean size is within the margin. Agreement between methods doesn't show that they're right.", "quantities": [{"quantity": "the barrier from the lowest earlier minimum on the surface to the saddle, in eV", "methods_and_checks": ["Plane-wave PAW DFT on slabs in the DFT code, with no zero-point terms. A learned potential proposed the structures, r²SCAN+rVV10 converged them, and any other method is a single point on those. This sort of step missed our check against measurements. Against 4 measured apparent activation energies, of silanes with silica's OH and of water with Al–CH₃, with zero-point terms added, r²SCAN+rVV10 was off by 0.27 eV on average (31% of their mean size), and too low in 2. On the same structures the error was 0.26 eV (30%) in HSE06-D3(BJ), 0.28 eV (33%) in rev-vdW-DF2, 0.48 eV (56%) in RPBE. Of 5 differences over 0.3 eV between those cases, r²SCAN+rVV10 had the right sign in 3, and was off by 0.45 eV (55%) on average. One reference was measured in supercritical CO₂, and one is our slope through two measured rates. No barrier of a metal precursor, or on a nitride, was checked. As a rough test of energies, one molecule's ligand exchanges in r²SCAN+rVV10 released this share of a whole cycle's measured heat, which includes the film's condensation: 72% for Al₂O₃. RPBE has no dispersion term, so can put a state that dispersion binds, as it does a large adsorbed molecule, far too high. The methods' agreement is therefore also counted without it."], "members": [{"member": "0", "note": "Its own record lists a doubt.", "r²SCAN+rVV10": 0.01, "HSE06-D3(BJ)": 0.03, "rev-vdW-DF2": 0.02, "RPBE": 0.13, "ωB97M-V": 0.04}, {"member": "1", "r²SCAN+rVV10": 0.03, "HSE06-D3(BJ)": 0.05, "rev-vdW-DF2": 0.05, "RPBE": 0.08, "ωB97M-V": 0.07}], "agreement": {"margin": 0.03, "all methods but RPBE": {"on_each_member's_sign": {"agree": 0, "disagree": 0, "too_close_to_tell": 2}, "on_each_pair's_order": {"agree": 0, "disagree": 0, "too_close_to_tell": 1}}, "all methods": {"on_each_member's_sign": {"agree": 0, "disagree": 0, "too_close_to_tell": 2}, "on_each_pair's_order": {"agree": 0, "disagree": 0, "too_close_to_tell": 1}}, "HSE06-D3(BJ) against r²SCAN+rVV10": {"on_each_member's_sign": {"agree": 0, "disagree": 0, "too_close_to_tell": 2}, "on_each_pair's_order": {"agree": 0, "disagree": 0, "too_close_to_tell": 1}, "mean_difference": 0.02, "mean_absolute_difference_as_percent_of_the_mean_size": null, "mean_absolute_difference_in_changes_between_members_as_percent_of_their_mean_size": null}, "rev-vdW-DF2 against r²SCAN+rVV10": {"on_each_member's_sign": {"agree": 0, "disagree": 0, "too_close_to_tell": 2}, "on_each_pair's_order": {"agree": 0, "disagree": 0, "too_close_to_tell": 1}, "mean_difference": 0.015, "mean_absolute_difference_as_percent_of_the_mean_size": null, "mean_absolute_difference_in_changes_between_members_as_percent_of_their_mean_size": null}, "ωB97M-V against r²SCAN+rVV10": {"on_each_member's_sign": {"agree": 0, "disagree": 0, "too_close_to_tell": 2}, "on_each_pair's_order": {"agree": 0, "disagree": 0, "too_close_to_tell": 1}, "mean_difference": 0.035, "mean_absolute_difference_as_percent_of_the_mean_size": null, "mean_absolute_difference_in_changes_between_members_as_percent_of_their_mean_size": null}, "RPBE against r²SCAN+rVV10": {"on_each_member's_sign": {"agree": 0, "disagree": 0, "too_close_to_tell": 2}, "on_each_pair's_order": {"agree": 0, "disagree": 0, "too_close_to_tell": 1}, "mean_difference": 0.085, "mean_absolute_difference_as_percent_of_the_mean_size": null, "mean_absolute_difference_in_changes_between_members_as_percent_of_their_mean_size": null}}}, {"quantity": "the reaction energy, in eV", "methods_and_checks": ["Plane-wave PAW DFT on slabs in the DFT code, with no zero-point terms. A learned potential proposed the structures, r²SCAN+rVV10 converged them, and any other method is a single point on those. This sort of step missed our check against measurements. Against 4 measured apparent activation energies, of silanes with silica's OH and of water with Al–CH₃, with zero-point terms added, r²SCAN+rVV10 was off by 0.27 eV on average (31% of their mean size), and too low in 2. On the same structures the error was 0.26 eV (30%) in HSE06-D3(BJ), 0.28 eV (33%) in rev-vdW-DF2, 0.48 eV (56%) in RPBE. Of 5 differences over 0.3 eV between those cases, r²SCAN+rVV10 had the right sign in 3, and was off by 0.45 eV (55%) on average. One reference was measured in supercritical CO₂, and one is our slope through two measured rates. No barrier of a metal precursor, or on a nitride, was checked. As a rough test of energies, one molecule's ligand exchanges in r²SCAN+rVV10 released this share of a whole cycle's measured heat, which includes the film's condensation: 72% for Al₂O₃. RPBE has no dispersion term, so can put a state that dispersion binds, as it does a large adsorbed molecule, far too high. The methods' agreement is therefore also counted without it."], "members": [{"member": "0", "note": "Its own record lists a doubt.", "r²SCAN+rVV10": -2.04, "HSE06-D3(BJ)": -2.07, "rev-vdW-DF2": -1.83, "RPBE": -0.69, "ωB97M-V": -2.09}, {"member": "1", "r²SCAN+rVV10": -0.28, "HSE06-D3(BJ)": -0.35, "rev-vdW-DF2": -0.35, "RPBE": -1.35, "ωB97M-V": -0.26}], "agreement": {"margin": 0.03, "all methods but RPBE": {"on_each_member's_sign": {"agree": 2, "disagree": 0}, "on_each_pair's_order": {"agree": 1, "disagree": 0}}, "all methods": {"on_each_member's_sign": {"agree": 2, "disagree": 0}, "on_each_pair's_order": {"agree": 0, "disagree": 1}}, "HSE06-D3(BJ) against r²SCAN+rVV10": {"on_each_member's_sign": {"agree": 2, "disagree": 0}, "on_each_pair's_order": {"agree": 1, "disagree": 0}, "mean_difference": -0.05, "mean_absolute_difference_as_percent_of_the_mean_size": 4.3, "mean_absolute_difference_in_changes_between_members_as_percent_of_their_mean_size": 2.3}, "rev-vdW-DF2 against r²SCAN+rVV10": {"on_each_member's_sign": {"agree": 2, "disagree": 0}, "on_each_pair's_order": {"agree": 1, "disagree": 0}, "mean_difference": 0.07, "mean_absolute_difference_as_percent_of_the_mean_size": 12.1, "mean_absolute_difference_in_changes_between_members_as_percent_of_their_mean_size": 15.9}, "ωB97M-V against r²SCAN+rVV10": {"on_each_member's_sign": {"agree": 2, "disagree": 0}, "on_each_pair's_order": {"agree": 1, "disagree": 0}, "mean_difference": -0.015, "mean_absolute_difference_as_percent_of_the_mean_size": 3.0, "mean_absolute_difference_in_changes_between_members_as_percent_of_their_mean_size": 4.0}, "RPBE against r²SCAN+rVV10": {"on_each_member's_sign": {"agree": 2, "disagree": 0}, "on_each_pair's_order": {"agree": 0, "disagree": 1}, "mean_difference": 0.14, "mean_absolute_difference_as_percent_of_the_mean_size": 104.3, "mean_absolute_difference_in_changes_between_members_as_percent_of_their_mean_size": 137.5}}}]}